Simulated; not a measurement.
{"formula": "Sc12Co5Ga", "space_group": "Immm", "property": "altermagnetism and spin splitting", "method": {"name": "r²SCAN", "program": "dft", "known_error": "Its classing of a given order agreed with a second analysis for all 137 antiferromagnets in our tests, so it is as sure as the calculated order and structure."}, "notes": ["The remaining notes are on the crystal's structure and ground state.", "r²SCAN puts the magnetic metals Cr, Fe and Co too low in energy beside many of their compounds, so one that has been made can seem unstable, most of all where that element is among its competing phases.", "r²SCAN can give a metal moments that are too large, or that the real one lacks, and can choose the wrong order."], "structure": {"cell": {"a": 8.565, "b": 8.803, "c": 9.099}, "sites": [["Sc", "8l", 0, 0.1917, 0.2329], ["Sc", "8m", 0.3053, 0, 0.3252], ["Sc", "8n", 0.2754, 0.18, 0], ["Co", "2a", 0, 0, 0], ["Co", "4g", 0, 0.3464, 0], ["Co", "4j", 0.5, 0, 0.1191], ["Ga", "2c", 0.5, 0.5, 0]], "relaxed_in": "r²SCAN", "starting_structure": "a calculated one from the Alexandria database"}, "values": {"is_altermagnet": false, "largest_spin_moment_within_a_sphere_μB": 1.28}, "ground_state": {"method": "r²SCAN", "program": "dft", "energy_above_hull_meV_per_atom": 20, "magnetic_order": "antiferromagnetic"}, "notes_on_the_results": {"notes": ["In the calculated order, spins are parallel out to 3.72 Å, and opposed in all of the Co1–Co3 pairs at 4.42 Å and in all of the Co2–Co3 pairs at 5.37 Å. An element's sites are numbered as they come in the structure. The real crystal's pattern can be another.", "It isn't an altermagnet, since a translation takes one spin's atoms to the other's, which makes the two spins' bands the same at every k-point. None of the orders that were searched is one."]}}